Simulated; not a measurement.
{"formula": "HfMn4Ga", "space_group": "F-43m", "property": "electric field gradients and quadrupole couplings", "method": {"name": "r²SCAN", "program": "dft", "known_error": "In our tests on 74 crystals, none a known magnet or with a U, 83 quadrupole couplings lay typically 10% from the measured ones, but small ones can be far off, and in four salts with nearly degenerate d orbitals Fe's Mössbauer splittings were mostly 1.6 to 3 times too large."}, "notes": ["The gradients are for atoms at rest. Vzz is the tensor's principal value of largest size. A coupling is the size of eQVzz/h, for the isotope's tabulated quadrupole moment Q (Stone, IAEA, INDC(NDS)-0833, 2021).", "Spin–orbit coupling is left out, which can move the gradients at and beside Hf. In our tests it moved some heavy elements' by next to nothing, and Bi's in Bi₂Se₃ by over half.", "The gradients are those of the magnetic state, whose order, uneven filling of the orbitals or slight distortion can give a site a gradient or an asymmetry that the structure's symmetry forbids. Where it makes a site's atoms differ, the largest is given. An NQR line leaves out the hyperfine field of that order, which would split it.", "The remaining notes are on the crystal's structure and ground state.", "r²SCAN can give a metal moments that are too large, or that the real one lacks, and can choose the wrong order."], "caution": "Some of these results are doubtful; see the notes after them.", "values": {"sites": {"Hf": {"Vzz_1e21_V_per_m2": -5.76, "asymmetry": 0.0, "isotope": "177Hf", "quadrupole_coupling_size_MHz": 469, "highest_NQR_line_MHz": 101}, "Mn": {"Vzz_1e21_V_per_m2": -4.61, "asymmetry": 0.6, "Vzz_axis": "at 48° to its shortest bond (to Mn)", "isotope": "55Mn", "quadrupole_coupling_size_MHz": 36.8, "highest_NQR_line_MHz": 10.4}, "Ga": {"Vzz_1e21_V_per_m2": -0.81, "asymmetry": 0.0, "isotope": "69Ga", "quadrupole_coupling_size_MHz": 3.36, "highest_NQR_line_MHz": 1.68}}}, "structure": {"cell": {"a": 7.013}, "sites": [["Hf", "4a", 0, 0, 0], ["Mn", "16e", 0.6234, 0.6234, 0.6234], ["Ga", "4c", 0.25, 0.25, 0.25]], "relaxed_in": "r²SCAN", "starting_structure": "a calculated one from the Alexandria database"}, "ground_state": {"method": "r²SCAN", "program": "dft", "energy_above_hull_meV_per_atom": 126, "magnetic_order": "antiferromagnetic"}, "notes_on_the_results": {"notes": ["By Löwdin's projections, Mn's d orbitals hold 5.83 electrons, and dxy + dx²−y² − (dxz + dyz)/2 − dz² is −0.12, with z along the axis of Vzz. These counts move charge from anions to cations, so they compare only between sites with like neighbours, and to about 0.03 electron. A positive imbalance makes Vzz more positive, but uneven p orbitals, which aren't counted, often outweigh it.", "At Hf and Ga, a coarser mesh of k-points may change the gradient by up to a quarter, or by 0.04 × 10²¹ V/m² where it is small.", "The remaining notes are on the crystal's structure and ground state.", "In its magnetic order, a distortion strains the crystal by up to 0.9% and shifts atoms by up to 0.03 Å, which is averaged out in the structure that is given."]}, "run_times": {"this_property": ["r²SCAN single point with electric field gradients, 2 runs (12 atoms, spin-polarised): 30 s (1,134 k-points) and 48 s (490 k-points) on 16 vCPUs.", "r²SCAN single point (12 atoms, 490 k-points, spin-polarised): 28 s on 16 vCPUs (AMD EPYC).", "Together these used 28 vCPU-minutes."]}}